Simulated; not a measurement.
{"formula": "Ba2InGa3", "space_group": "Fmmm", "property": "orbital make-up of the electronic states", "method": {"name": "r²SCAN, with Löwdin's projections of the states", "program": "our DFT code", "known_error": "In our tests on 61 crystals, our DFT code and VASP agreed within 0.05 eV on a centre and 1 point on a share nine times in ten, but another choice of orbitals often changes a share by 10 to 60% of itself, and typically moves a centre by 0.1 eV, or by 0.3 for an early metal's d and 0.7 for a metal's p."}, "notes": ["Our DFT code projects the states on free atoms' orbitals, made orthogonal by Löwdin's method, and our own script averages over energy, so counts and shares are approximate.", "A shell's centre is the mean energy of the middle 80% of its filled states, over all its element's atoms, and its marks are the means around their 10% and 90% points. Its count includes its share of the bonds, so a formally empty shell has one too.", "Energies are from the Fermi level, and states are counted down to −17 eV. A shell may have gaps between its marks, so its centre is a mean and needn't be a level. Weight in a distant band can pull a mark far out, and the centre too.", "Densities of states are of both spins, and are converged to about 5%, except beside narrow peaks and in dips. Those at the Fermi level are averaged over about 0.1 eV, so beside a steep edge they take in its tail.", "The rest of the states lies in shells that aren't named, such as most elements' outer s, or in no orbital, as between the atoms. Most metals' empty p shells aren't projected on, so their neighbours' counts and shares take in part of that weight.", "The empty d shell of Ba is projected on for the shares, and not for the counts.", "The d shell of Ba is wide enough to take in part of the neighbours' states, so its weight at the Fermi level can be too high.", "These states are calculated without spin–orbit coupling, which would split Ba 5p and In 5p."], "values": {"filled_shells": {"Ba 5p": {"electrons_per_atom": 6.0, "centre_eV": -13.78, "lower_mark_eV": -14.0, "upper_mark_eV": -13.5}, "In 5s": {"electrons_per_atom": 1.2, "centre_eV": -5.53, "lower_mark_eV": -7.8, "upper_mark_eV": -2.5}, "In 5p": {"electrons_per_atom": 2.5, "centre_eV": -1.9, "lower_mark_eV": -7.3, "upper_mark_eV": -0.3}, "Ga 4s": {"electrons_per_atom": 1.2, "centre_eV": -6.2, "lower_mark_eV": -8.0, "upper_mark_eV": -2.8}, "Ga 4p": {"electrons_per_atom": 2.6, "centre_eV": -1.99, "lower_mark_eV": -6.9, "upper_mark_eV": -0.4}}, "states_at_the_fermi_level_per_eV_per_atom": 0.53, "mean_states_per_eV_per_atom_in_ranges_from_the_fermi_level": {"−1.5 to 0 eV": 0.7, "−0.3 to 0 eV": 0.56, "0 to 0.3 eV": 0.51, "0 to 1.5 eV": 0.41}, "shares_at_the_fermi_level_percent": {"Ga 4p": 44, "Ba 5d": 33, "In 5p": 18, "Ga 4s": 1, "the rest": 3}, "states_at_the_fermi_level_per_eV_per_atom_of_its_element": {"Ba 5d": 0.53, "In 5s": 0.006, "In 5p": 0.58, "Ga 4s": 0.006, "Ga 4p": 0.47}}, "structure": {"cell": {"a": 9.078, "b": 10.37, "c": 15.694}, "sites": [["Ba", "8f", 0.25, 0.25, 0.25], ["Ba", "8h", 0, 0.2499, 0], ["In", "8i", 0, 0, 0.1666], ["Ga", "8i", 0, 0, 0.3394], ["Ga", "16n", 0.2412, 0, 0.4195]], "relaxed_in": "r²SCAN", "starting_structure": "a calculated one from the Alexandria database"}, "ground_state": {"method": "r²SCAN", "program": "our DFT code", "energy_above_hull_meV_per_atom": 25, "magnetic_order": "none"}, "notes_on_the_results": {"notes": ["Within 1.5 eV of the Fermi level the density of states, per eV and atom and averaged over about 0.1 eV, is highest (1.24) at −0.65 eV. It stays above half of that from −0.97 to −0.33 eV. Within 1.5 eV of the Fermi level it is lowest (0.27) at the upper end of that range."]}, "run_times": {"this_property": ["Our DFT code, r²SCAN single point with density of states, 2 runs (12 atoms, 6×6×6 k-mesh, 11×11×11 k-mesh for the density of states): 32 to 34 s each on 16 vCPUs (AMD EPYC).", "Of these, the runs added for the analysis of the shells (methods run: r²SCAN) used 8.5 vCPU-minutes.", "Of these, the runs added for the analysis of the Fermi level (methods run: r²SCAN) used 9.1 vCPU-minutes.", "A calculation may also rest on runs that weren't added for it."]}}